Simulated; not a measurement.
{"formula": "ZnTiN2", "space_group": "I-42d", "property": "Bader charges", "method": {"name": "r²SCAN, with Bader's analysis of the density", "program": "our DFT code", "known_error": "In our tests on over 100 crystals, our DFT code's and VASP's mean charges of an element differed by 0.01 e in the median, and by about 0.3 e at most, in perchlorates, where our DFT code's match a calculation with all the electrons."}, "notes": ["A Bader charge is not an oxidation state: in a salt it's usually smaller, and in an alloy it also counts how the atoms share the space.", "Our own script averages the atoms' charges, and gives any maximum of the density on a bond between two like atoms of a non-metal or metalloid to those atoms.", "The remaining notes are on the crystal's structure and ground state.", "The gap in r²SCAN is typically 20 to 30% too narrow, by our tests."], "structure": {"cell": {"a": 4.576, "c": 9.133}, "sites": [["Zn", "4a", 0, 0, 0], ["Ti", "4b", 0, 0, 0.5], ["N", "8d", 0.2726, 0.25, 0.125]], "relaxed_in": "r²SCAN", "starting_structure": "a calculated one from the Alexandria database"}, "values": {"mean_charges_e": {"Zn": 1.11, "Ti": 2.02, "N": -1.57}, "mean_basin_volumes_Å3": {"Zn": 10.9, "Ti": 8.4, "N": 14.3}}, "ground_state": {"method": "r²SCAN", "program": "our DFT code", "energy_above_hull_meV_per_atom": 11, "magnetic_order": "none"}, "notes_on_the_results": {"notes": ["The remaining notes are on the crystal's structure and ground state.", "The crystal lies 11 meV per atom above another structure of this formula, one from the Materials Project in space group Pna2_1."]}, "run_times": {"this_property": ["Our DFT code, r²SCAN single point with Bader charges (8 atoms, 400 k-points): 6 s on 4 vCPUs (AMD EPYC)."]}}